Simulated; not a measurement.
{"formula": "Ca2CoGa6", "space_group": "P-3m1", "property": "Bader charges", "method": {"name": "r²SCAN, with Bader's analysis of the density", "program": "our DFT code", "known_error": "In our tests on over 100 crystals, our DFT code's and VASP's mean charges of an element differed by 0.01 e in the median, and by about 0.3 e at most, in perchlorates, where our DFT code's match a calculation with all the electrons."}, "notes": ["A Bader charge is not an oxidation state: in a salt it's usually smaller, and in an alloy it also counts how the atoms share the space.", "Our own script averages the atoms' charges, and gives any maximum of the density on a bond between two like atoms of a non-metal or metalloid to those atoms.", "Electrons between the atoms, as in an electride, count as an atom's unless the density has a maximum there.", "The remaining notes are on the crystal's structure and ground state.", "r²SCAN puts the magnetic metals Cr, Fe and Co too low in energy beside many of their compounds, so one that has been made can seem unstable, most of all where that element is among its competing phases.", "r²SCAN can give a metal moments that are too large, or that the real one lacks, and can choose the wrong order."], "values": {"mean_charges_e": {"Ca": 1.33, "Co": -0.47, "Ga": -0.37}, "mean_basin_volumes_Å3": {"Ca": 13.5, "Co": 16.4, "Ga": 20.1}}, "structure": {"cell": {"a": 5.77, "c": 5.693}, "sites": [["Ca", "2d", "1/3", "2/3", 0.1505], ["Co", "1a", 0, 0, 0], ["Ga", "6i", 0.1688, 0.8312, 0.6812]], "relaxed_in": "r²SCAN", "starting_structure": "a calculated one from the Alexandria database"}, "ground_state": {"method": "r²SCAN", "program": "our DFT code", "energy_above_hull_meV_per_atom": 111, "magnetic_order": "antiferromagnetic"}, "run_times": {"this_property": ["Our DFT code, r²SCAN single point with Bader charges (18 atoms, 500 k-points, spin-polarised): 49 s on 16 vCPUs (AMD EPYC)."]}}